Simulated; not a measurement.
{"formula": "La4Au2O9", "space_group": "Pbcn", "property": "effective masses", "method": {"name": "r²SCAN without spin–orbit coupling or phonons, as the bare bands' conductivity masses, averaged over each edge's carriers at 300 K", "program": "The DFT code and BoltzTraP2 26.3.1"}, "notes": ["A carrier's mass is the harmonic mean over directions.", "The distance to the next band is the least at one k-point, among the states within 0.1 eV of the edge.", "The remaining notes are on the crystal's structure and ground state.", "In our tests on compounds of Rh, Ir, Pd, Pt or Au with oxygen or a halogen, the gap in r²SCAN was typically 30 to 50% narrower than HSE06's, which may itself be too wide."], "caution": "Some of these results are doubtful; see the notes after them.", "structure": {"cell": {"a": 12.121, "b": 6.342, "c": 12.123}, "sites": [["La", "8d", 0.0111, 0.243, 0.089], ["La", "8d", 0.1598, 0.1989, 0.7641], ["Au", "8d", 0.229, 0.4217, 0.511], ["O", "4c", 0, 0.0228, 0.25], ["O", "8d", 0.0799, 0.391, 0.5859], ["O", "8d", 0.1181, 0.0554, 0.9475], ["O", "8d", 0.1643, 0.4436, 0.356], ["O", "8d", 0.1991, 0.1189, 0.1566]], "relaxed_in": "r²SCAN", "starting_structure": "a measured one from the Crystallography Open Database"}, "values": {"electron_mass_mₑ": 2.7, "electron_masses_by_direction_mₑ": {"along c": 1.7, "along a": 3.0, "along b": 5.2}, "electron_density_of_states_mass_mₑ": 2.6, "effective_density_of_conduction_states_at_300_K_per_cm3": 1e+20, "conduction_bottom_at": "Γ", "distance_to_the_next_conduction_band_eV": 0.01, "hole_mass_mₑ": 3.2, "hole_masses_by_direction_mₑ": {"along c": 2.2, "along a": 2.4, "along b": 16}, "hole_density_of_states_mass_mₑ": 4.6, "effective_density_of_valence_states_at_300_K_per_cm3": 2.5e+20, "valence_top_at": "Γ", "distance_to_the_next_valence_band_eV": 0.0}, "ground_state": {"method": "r²SCAN", "program": "dft", "energy_above_hull_meV_per_atom": 7, "magnetic_order": "none"}, "notes_on_the_results": {"on_the_method": {"known_error": "We have no test on bands as narrow as its holes', whose masses depend strongly on the functional, and whose real carriers often hop as small polarons."}}, "run_times": {"this_property": ["r²SCAN single point with band energies, 7 runs (60 atoms, 12 k-points): from 25 s (bands at 2 k-points) to 11 min (bands at 320 k-points) on 16 vCPUs (AMD EPYC), summing to 31 min.", "BoltzTraP2, band interpolation and Boltzmann transport (60 atoms, 26 bands, 449 irreducible k-points): 11 s on 4 vCPUs (AMD EPYC).", "Together these used 8.3 vCPU-hours."]}}